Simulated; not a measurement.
{"formula": "Na2PdSe2", "space_group": "Cmc2_1", "property": "Seebeck coefficient against doping and temperature", "of": {"carriers": "holes"}, "method": {"name": "Boltzmann equation at a constant relaxation time, on r²SCAN's bands with spin–orbit coupling", "program": "The DFT code and BoltzTraP2 26.3.1", "known_error": "In our tests on 18 doped crystals with gaps under 1 eV in r²SCAN, it missed 76 measured coefficients by 24 μV/K in the median, and nine in ten by under 100. Our checks add no k-points between the lines that a note describes, so a value can occasionally be off by several times what they show, above all where many bands cross near an edge, as in a supercell."}, "notes": ["Each mass is that of one parabolic band with as many holes and the same conductivity or Seebeck coefficient. Those are of the holes alone, and count the undoped crystal's own among them.", "The values without an axis are for grains of all orientations side by side.", "While one sign of carrier conducts, the coefficient depends on how the relaxation time changes with energy, and not on its length. The second set of values has scattering in proportion to the density of states, which in doped crystals missed measurements by more, nearly always falling short, and sometimes had the wrong sign.", "Doping only moves the Fermi level in the static crystal's bands, which is crude at 10²¹ per cm³. Phonon drag and polarons are left out, and whether the crystal can be so doped or so heated isn't calculated."], "caution": "Some of these results are doubtful; see the notes after them.", "structure": {"cell": {"a": 3.711, "b": 10.707, "c": 11.319}, "sites": [["Na", "4a", 0, 0.0634, 0], ["Na", "4a", 0, 0.3242, 0.2205], ["Pd", "4a", 0, 0.3648, 0.8788], ["Se", "4a", 0, 0.0468, 0.2592], ["Se", "4a", 0, 0.2225, 0.4998]], "relaxed_in": "r²SCAN", "starting_structure": "a calculated one from the Materials Project"}, "values": {"net_doping_per_cm3": [1e+18, 1e+19, 1e+20, 1e+21], "seebeck_coefficient_microvolt_per_K": {"300 K": [585, 388, 208, 92], "600 K": [711, 521, 328, 168], "900 K": [-145, 509, 393, 210]}, "seebeck_coefficient_with_scattering_by_density_of_states_microvolt_per_K": {"300 K": [500, 305, 131, 13], "600 K": [606, 418, 227, 78], "900 K": [-322, 369, 300, 136]}, "seebeck_coefficient_by_axis_microvolt_per_K": {"a": {"300 K": [612, 416, 236, 136], "600 K": [763, 579, 385, 213], "900 K": [-260, 517, 437, 245]}, "b": {"300 K": [581, 385, 204, 73], "600 K": [693, 496, 302, 133], "900 K": [359, 536, 357, 171]}, "c": {"300 K": [568, 371, 189, 42], "600 K": [658, 464, 269, null], "900 K": [null, 467, 318, 131]}}, "conductivity_over_relaxation_time_1e18_per_ohm_m_s": {"300 K": [0.018, 0.18, 1.7, 14], "600 K": [0.015, 0.15, 1.5, 13], "900 K": [0.066, 0.14, 1.3, 12]}, "conductivity_over_relaxation_time_by_axis_1e18_per_ohm_m_s": {"a": {"300 K": [0.016, 0.16, 1.7, 19], "600 K": [0.019, 0.19, 2.0, 22], "900 K": [0.14, 0.24, 2.2, 23]}, "b": {"300 K": [0.014, 0.14, 1.4, 10], "600 K": [0.011, 0.11, 1.0, 8.3], "900 K": [0.021, 0.083, 0.79, 6.7]}, "c": {"300 K": [0.024, 0.23, 2.2, 13], "600 K": [0.015, 0.15, 1.4, 9.3], "900 K": [0.037, 0.1, 0.91, 6.8]}}, "undoped_seebeck_coefficient_microvolt_per_K": {"600 K": -447, "900 K": -331}, "undoped_seebeck_coefficient_with_scattering_by_density_of_states_microvolt_per_K": {"600 K": -550, "900 K": -437}, "undoped_seebeck_coefficient_by_axis_microvolt_per_K": {"a": {"600 K": -633, "900 K": -419}, "b": {"600 K": 305, "900 K": 183}, "c": {"600 K": -155, "900 K": -199}}, "undoped_conductivity_over_relaxation_time_1e18_per_ohm_m_s": {"600 K": 0.0021, "900 K": 0.075}, "undoped_conductivity_over_relaxation_time_by_axis_1e18_per_ohm_m_s": {"a": {"600 K": 0.0045, "900 K": 0.17}, "b": {"600 K": 0.0006, "900 K": 0.018}, "c": {"600 K": 0.0013, "900 K": 0.039}}, "undoped_carriers_of_each_sign_per_cm3": {"600 K": 3.6e+16, "900 K": 1.4e+18}, "fermi_level_below_the_valence_band_top_eV": {"300 K": [-0.1, -0.04, 0.03, 0.15], "600 K": [-0.28, -0.16, -0.04, 0.11], "900 K": [-0.44, -0.31, -0.13, 0.07]}, "conductivity_mass_in_electron_masses": {"300 K": [1.6, 1.6, 1.6, 2.0], "600 K": [1.9, 1.9, 1.9, 2.1], "900 K": [2.2, 2.2, 2.2, 2.3]}, "seebeck_mass_in_electron_masses": {"300 K": [2.0, 2.0, 2.2, 3.3], "600 K": [2.9, 2.9, 3.0, 3.6], "900 K": [3.3, 3.3, 3.3, 3.5]}, "highest_power_factor_over_relaxation_time_1e10_W_per_m_K2_s": {"300 K": 12, "600 K": 37, "900 K": 53}, "doping_at_that_power_factor_per_cm3": {"300 K": 1e+21, "600 K": 1e+21, "900 K": 1e+21}, "seebeck_coefficient_at_that_power_factor_microvolt_per_K": {"300 K": 92, "600 K": 168, "900 K": 210}, "with_a_coefficient_of_at_least_100_microvolt_per_K": {"highest_power_factor_over_relaxation_time_1e10_W_per_m_K2_s": {"300 K": 11}, "doping_at_that_power_factor_per_cm3": {"300 K": 7e+20}, "seebeck_coefficient_at_that_power_factor_microvolt_per_K": {"300 K": 101}}, "gap_of_these_bands_eV": 0.9}, "ground_state": {"method": "r²SCAN", "program": "dft", "energy_above_hull_meV_per_atom": 0, "magnetic_order": "none"}, "notes_on_the_results": {"notes": ["The undoped crystal's own electrons and holes change the coefficient by 10 μV/K or more up to 10¹⁹ per cm³ at 900 K, and the second set's often at heavier doping and lower temperature too. Those values, of which some even have their sign reversed, hang on the gap, and on giving electrons and holes the same relaxation time. r²SCAN usually makes a gap too narrow. HSE06 gives these bands a gap of 1.54 eV.", "The bands have a gap of 0.90 eV, against a gap of 0.91 eV without spin–orbit coupling.", "Within 0.3 eV of their top, the valence bands have maxima at the zone-boundary point k = (0, 1, 0) (one valley), at the zone-boundary point k = (0, 1, 0) (one valley, 0.04 eV lower), at the zone-boundary point k = (0.5, 0.5, 0) (2 valleys, 0.17 eV lower) and at the zone-boundary point k = (0.5, 0.5, 0.5) (2 valleys, 0.23 eV lower). Here k is in the reciprocal axes of the conventional cell. Valleys with a barrier of under 15 meV between them count as one. Where two bands cross, the interpolation can make the crossing look like a valley.", "The sums count the calculated bands' states within 1.2 eV of the band edges, with BoltzTraP2's limit on the Fermi function's argument (fd._FD_XMAX) set to 60. For the second set, our script finds the mean squared velocity at each energy in bins of 0.005 meV, on up to eight randomly shifted k-meshes.", "BoltzTraP2 interpolated the bands from 607 k-points that symmetry leaves distinct, and misses further points near the edges by about 1 meV. The crystal's lattice planes lie up to 11.3 Å apart, so each k-point near a band edge was put on a line of 12 across the zone, at right angles to those planes. As a check, the sums were repeated with lines of half as many, and with a Fourier series that is smoother from one line to the next, each time with other random shifts. That changes the given tables of Seebeck coefficients and conductivities by 5% or less, with a coefficient's size taken as at least 86 μV/K and at most 500. Any that it changes by over 5%, or doesn't give, is null, as is an axis's coefficient wherever its conductivity is. So is any mass or power factor that rests on one, or itself changes by over 10%, or whose best doping isn't settled.", "The undoped values hang on the gap, and the coefficient above all on the assumption that electrons and holes have the same relaxation time. At 600 K they hold only for a perfect crystal, since a real one's defects can outnumber so few carriers. At 300 K so few carriers cross the gap that they aren't given.", "The highest power factor is sought among the dopings of 10¹⁷ to 10²¹ per cm³ that give the coefficient the carriers' own sign, and leave the Fermi level within 0.5 eV of the gap. At 300, 600 and 900 K it is still rising at one of those limits. At 300 K its coefficient is under 100 μV/K in size, so the carriers' own conduction of heat would leave a poor thermoelectric.", "The remaining notes are on the crystal's structure and ground state.", "An estimate puts this formula's other structure higher. It rests on a stored DFT result in the DFT code's r²SCAN+rVV10, shifted by a fit to the scale of the DFT code's r²SCAN. Only the shift depends on a structure that a learned potential relaxed.", "At its size, the gap in r²SCAN is typically 20 to 40% too narrow, by our tests, and can be under half the real one."]}, "run_times": {"this_property": ["r²SCAN+SOC single point with band energies, 3 runs (10 atoms, 48 k-points): from 27 s (bands at 151 k-points) to 40 s (bands at 40 k-points) on 16 vCPUs, summing to 1.7 min.", "r²SCAN+SOC single point with band energies, 2 runs (10 atoms, 48 k-points): 3.4 min (bands at 139 k-points) and 4.1 min (bands at 138 k-points) on 4 vCPUs (Intel Xeon).", "BoltzTraP2, band interpolation and Boltzmann transport, 3 runs (10 atoms, 16 bands): from 23 s (435 irreducible k-points) to 26 s (607 irreducible k-points) on 4 vCPUs (AMD EPYC), summing to 72 s.", "BoltzTraP2, band interpolation and search for valleys (10 atoms, 16 bands, 336 irreducible k-points): 3 s on 4 vCPUs (AMD EPYC).", "Together these used 62 vCPU-minutes."]}}